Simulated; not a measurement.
{"formula": "RhCu", "space_group": "P4/nmm", "property": "orbital make-up of the electronic states", "method": {"name": "r²SCAN, with Löwdin's projections of the states", "program": "our DFT code", "known_error": "In our tests on 61 crystals, our DFT code and VASP agreed within 0.05 eV on a centre and 1 point on a share nine times in ten, but another choice of orbitals often changes a share by 10 to 60% of itself, and typically moves a centre by 0.1 eV, or by 0.3 for an early metal's d and 0.7 for a metal's p."}, "notes": ["Our DFT code projects the states on free atoms' orbitals, made orthogonal by Löwdin's method, and our own script averages over energy, so counts and shares are approximate.", "A shell's centre is the mean energy of the middle 80% of its filled states, over all its element's atoms, and its marks are the means around their 10% and 90% points. Its count includes its share of the bonds, so a formally empty shell has one too.", "Energies are from the Fermi level, and states are counted down to −12 eV. A shell may have gaps between its marks, so its centre is a mean and needn't be a level. Weight in a distant band can pull a mark far out, and the centre too.", "Densities of states are of both spins, and are converged to about 5%, except beside narrow peaks and in dips. Those at the Fermi level are averaged over about 0.1 eV, so beside a steep edge they take in its tail.", "The rest of the states lies in shells that aren't named, such as most elements' outer s, or in no orbital, as between the atoms. Most metals' empty p shells aren't projected on, so their neighbours' counts and shares take in part of that weight."], "caution": "The crystal's structure or ground state is in some doubt; see the notes after the results.", "values": {"filled_shells": {"Rh 4d": {"electrons_per_atom": 8.3, "centre_eV": -2.97, "lower_mark_eV": -5.4, "upper_mark_eV": -0.6}, "Cu 3d": {"electrons_per_atom": 9.7, "centre_eV": -2.73, "lower_mark_eV": -4.3, "upper_mark_eV": -1.4}}, "states_at_the_fermi_level_per_eV_per_atom": 0.88, "mean_states_per_eV_per_atom_in_ranges_from_the_fermi_level": {"−1.5 to 0 eV": 1.18, "−0.3 to 0 eV": 0.87, "0 to 0.3 eV": 1.04, "0 to 1.5 eV": 0.58}, "shares_at_the_fermi_level_percent": {"Rh 4d": 80, "Cu 3d": 11, "the rest": 9}, "states_at_the_fermi_level_per_eV_per_atom_of_its_element": {"Rh 4d": 1.41, "Cu 3d": 0.19}}, "structure": {"origin_choice": 2, "cell": {"a": 2.685, "c": 7.053}, "sites": [["Rh", "2c", 0.25, 0.25, 0.129], ["Cu", "2c", 0.25, 0.25, 0.6139]], "relaxed_in": "r²SCAN", "starting_structure": "a calculated one from the Alexandria database"}, "ground_state": {"method": "r²SCAN", "program": "our DFT code", "energy_above_hull_meV_per_atom": 35, "magnetic_order": "none"}, "notes_on_the_results": {"notes": ["Within 1.5 eV of the Fermi level the density of states, per eV and atom and averaged over about 0.1 eV, is highest (1.69) at the lower end of that range. Within 1.5 eV of the Fermi level it is lowest (0.27) at the upper end of that range.", "The remaining notes are on the crystal's structure and ground state.", "Learned potentials relaxed some other structures of this formula and put them higher, and DFT didn't calculate them, so one may still be lower."]}, "run_times": {"this_property": ["Our DFT code, r²SCAN single point with density of states (4 atoms, 845 k-points, 5,760-point k-mesh for the density of states): 20 s on 4 vCPUs (AMD EPYC)."]}}